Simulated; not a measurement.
{"formula": "Pr2Fe2O3S2", "space_group": "I4/mmm", "property": "refractive index and optical absorption", "method": {"name": "r²SCAN by independent particles, moved to HSE06's gap, without excitons, local fields, phonons or spin–orbit coupling", "program": "our DFT code", "known_error": "We have no test on magnets or with 4f electrons held in the core, and in our tests on 54 other crystals with direct gaps over 1.2 eV, it missed the refractive index measured below the gap by 3% on average."}, "notes": ["The onsets share the error of HSE06's gap. In our tests on 44 magnetic insulators of 3d metals, HSE06 missed the measured gap, mostly an edge of absorption, by 0.7 eV on average, and was usually too wide.", "The remaining notes are on the crystal's structure and ground state.", "Pr is calculated as trivalent, with its 4f electrons held in the core, so their moment and levels are left out. Its PAW file is pslibrary's, regenerated with an added f projector that was set by agreement with VASP.", "Pr's filled 4f level can really lie above the anions' bands, and narrow the gap greatly.", "r²SCAN can choose the wrong magnetic order, or give one to a crystal that really has none.", "r²SCAN puts the magnetic metals Cr, Fe and Co too low in energy beside many of their compounds, so this crystal's energy above the hull may be too high."], "caution": "Some of these results are doubtful; see the notes after them.", "values": {"refractive_index_at_long_wavelengths": 2.29, "electronic_permittivity": 5.23, "refractive_index_at_589_nm": 2.37, "refractive_index_at_589_nm_by_polarisation": {"across c": 2.44, "along c": 2.21}, "birefringence_at_long_wavelengths": 0.182, "birefringence_at_589_nm": 0.23, "abbe_number": 19, "onset_of_direct_absorption_at_1_per_μm_eV": 3.24, "onset_above_band_gap_eV": 0.23, "onset_of_direct_absorption_at_10_per_μm_eV": 3.29, "direct_absorption_at_589_nm_per_μm": 0, "efficiency_of_an_ideal_solar_cell_0.5_μm_thick_by_direct_absorption_percent": 2.2}, "structure": {"cell": {"a": 4.009, "c": 17.925}, "sites": [["Pr", "4e", 0, 0, 0.1815], ["Fe", "4c", 0, 0.5, 0], ["O", "2a", 0, 0, 0], ["O", "4d", 0, 0.5, 0.25], ["S", "4e", 0, 0, 0.4069]], "relaxed_in": "r²SCAN", "starting_structure": "a calculated one from the Materials Project"}, "ground_state": {"method": "r²SCAN", "program": "our DFT code", "energy_above_hull_meV_per_atom": 55, "magnetic_order_without_4f_moments": "antiferromagnetic"}, "notes_on_the_results": {"notes": ["Every transition is moved up by 2.44 eV, which makes the least direct gap 3.05 eV, as in HSE06. The band gap in HSE06 is 3.01 eV, and without phonons nothing is absorbed between the two.", "The transition across r²SCAN's least direct gap is forbidden or nearly so: its Kane energy 2|p|²/m is under 0.01 eV. The first transition at that point whose mean Kane energy is 1 eV or more lies 2.87 eV higher.", "Some polarisation reaches 1 per μm at 3.24 eV, and at 3.77 eV all of them do, a spread of 0.52 eV. By axis, it is first reached at 3.24 eV across c and 3.77 eV along c. In between, the strongest absorption falls back to 0.17 per μm, at 3.60 eV.", "Up to 10 eV, the mean ε₂, smoothed, has peaks of 1.2 at 3.4 eV, 2.0 at 4.1 eV, 3.1 at 4.7 eV and 7.4 at 9.3 eV.", "Sunlight (AM1.5G) offers 1.8 mA/cm² above the band gap of 3.01 eV, of which a film 500 nm thick on a mirror, with no reflection at its front, absorbs 0.9. With only the radiative loss of a perfect absorber with that gap, a film's efficiency would be 2.2%. That is as uncertain as the absorption near the edge.", "The shift exceeds the gap that it corrects, so the strength of the absorption near the edge is uncertain. Where that absorption is strong, the index is uncertain too, even at long wavelengths. In a magnet one shift for all transitions is crude, and those within an ion's own shell, which colour many such crystals, are missing. The 4f electrons of Pr are held in the core, so every transition from or to them is missing, and the real crystal can absorb light below these onsets.", "The remaining notes are on the crystal's structure and ground state.", "Without a U, the gap in r²SCAN of a compound with moments on an open d shell can be several times too narrow."]}, "run_times": {"this_property": ["Our DFT code, HSE06 single point with band energies (36 atoms, 12 k-points, bands at 4 k-points, spin-polarised): 8.1 min on 32 vCPUs (AMD EPYC).", "Our DFT code, r²SCAN single point with independent-particle optics, 2 runs (36 atoms, 75 k-points, spin-polarised): 84 s (1 k-point for the optics, 128 empty bands) and 60 min (198 empty bands) on 16 vCPUs (AMD EPYC).", "Together these used 21 vCPU-hours."]}}